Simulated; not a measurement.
{"property": "core-level binding energies and their shifts (XPS)", "surface": "GaN(10-10), with one NH₂ on each top Ga and one H on each top N", "species": "Hacac (acetylacetone (enol)), after a reaction on the surface. It is split into C5H7O2 (with no bond to the surface) and H (bonded to the surface's N). Within the adsorbate 1 O–H bond opened.", "structure_from": "r²SCAN+rVV10 in our DFT code relaxed it, after a search with a learned potential. That search was for the whole adsorbate and met this product on the way, so other products may lie lower, and the barrier to it wasn't calculated. In that functional it lies at -1.26 eV from the clean slab and the free adsorbate.", "series": ["Core levels of the products of the adsorption of Hacac on GaN(10-10), changing how the surface is ended"], "slab": "The slab was cut from the bulk crystal, with 4 bilayers and the same ending on its back. That and the lowest 2 bilayers are held. The best arrangements from annealing with the learned potential PET-MAD-S were at most 0.01 eV lower in DFT. Here its cell has 48 Ga, 60 N, 44 H, 5 C and 2 O in all, on 0.99 nm², which makes 1.01 of the added species per nm².", "definition": "A binding energy is the energy that takes one electron out of that atom's core shell, with the other electrons relaxed and the nuclei held, as in the main line of an X-ray photoelectron spectrum (XPS). It counts from the clean face's vacuum level, with the substrate's own lines held where they are on the clean face, as spectra are aligned in practice. A measured spectrum counts from the sample's Fermi level, and so lies several eV lower, so it's the distances between the lines here, the substrate's included, that compare with one. A shift is this line less the other, so that a positive one is a higher binding energy. Its initial-state part is the change in the depth of the shell's Kohn–Sham level without a hole, and its final-state part is the rest, which is negative where the hole is better screened. Satellites, multiplets and vibrations are left out.", "method": "Plane-wave PAW DFT in VASP 6.6.1, in r²SCAN, HSE06 and PBEsol, all on that one structure, with a cutoff of 450 eV, real-space projectors, Gaussian smearing of 0.05 eV, the Γ point, and the Coulomb kernel cut off across the vacuum. The PAW files are Ga_d, N_GW, H, C and O. Each energy is the difference of two self-consistent total energies, with and without the hole (ΔSCF). The hole is spherical and has no spin, and the rest of the core is frozen. The runs have no spin. The electron leaves the slab. Our own classical correction turns the thin slab, with a hole in every cell, into a thick solid with one hole. It treats the hole as a charge in a layered dielectric (after Komsa and Pasquarello, Phys. Rev. Lett. 110, 095505, 2013), whose permittivity is the slab's own answer to a field in r²SCAN. With a hole the bands' fillings are held, with few or no empty bands, so VASP's warnings of too few bands and of their order are expected. The energy is minimised until a step gains under 3 meV, or for at most 16 steps (twice, if those still gain over 30), in PBEsol from the ground state's orbitals, and then in each other functional from the last one's. That aims at the state which grows out of the ground state, though where the hole pulls an empty level down, electrons can drift into it. Charges are Bader's, from critic2, and count the hole's own. They're only a rough guide to a shift, since a hole makes its atom's basin swell, and the border between two atoms of one element moves easily. So a species' gain of Bader electrons overstates what the hole draws from the slab, most of all where its atom is bonded to the surface. A bond here is a distance within about 0.4 Å of the sum of two covalent radii.", "scale": "The calculation gives only differences, so each functional is made to match one measured line of each element, which no shift depends on: O 1s at 539.9 eV in H2O gas (as given by Ozaki et al., 2016); C 1s at 290.84 eV in CH4 gas (as given by Wang and Chong, 2025); N 1s at 405.52 eV in NH3 gas (as given by Jana and Herbert, 2023); Ga 2p3/2 at 1116.4 eV from the Fermi level in gallium (as given by the X-Ray Data Booklet), with HSE06 made to match r²SCAN on GaMe3 gas instead. ", "known_errors": "Our lab check was on OH, water and small molecules on oxides, half of them on TiO₂. r²SCAN missed 14 measured shifts between two lines of one element in one sample by 0.30 eV on average, or 11% of their mean size (HSE06 by 0.31 eV and PBEsol by 0.29 eV), and by 1.1 at most, and had the right sign in 14 of the 14 of 0.2 eV or more. It missed 4 distances between lines of unlike elements by 0.34 eV on average, or 0.16% (HSE06 by 0.26 eV and PBEsol by 0.53 eV), and by 0.5 at most. That met our own marks. It had no case like this one, with such a species on this sort of substrate, so these values' errors may be larger. The scale of Ga is set in a metallic crystal, and carries over to other materials less well. On such scales r²SCAN's binding energies of gases were off from measurements by -0.1 to +0.1 eV for Sn, -1.2 to -0.3 eV for Ti, -1.1 to -0.3 eV for Cr, +0.3 to +0.4 eV for Fe and +0.2 to +0.9 eV for Co (at most 0.3%), and no other element was tested. A distance between such a line and another element's has that error too, and shifts between like compounds should be surer. On the molecules by which we chose the PAW files, r²SCAN's shifts differed on average from those of all-electron PySCF, whose whole core relaxes, by 0.03 eV for O (2%; 8 molecules; 0.05 eV in the final-state part alone), 0.05 eV for C (1%; 10 molecules; 0.03 eV in the final-state part alone), 0.04 eV for N (1%; 8 molecules; 0.02 eV in the final-state part alone) and 0.04 eV for Ga (2%; 4 molecules; 0.29 eV in the final-state part alone). In tests on a few insulators and semiconductors, a line moved by 0.03 eV on average and 0.16 at most with the holes twice as far apart, at the same coverage (21 holes, in PBEsol); by 0.03 eV on average and 0.10 at most with a thicker slab (9 holes, in PBEsol); by 0.01 eV on average and 0.08 at most with a finer k-mesh (15 holes, in PBEsol); by 0.03 eV on average and 0.13 at most with a cutoff of 600 eV and exact projectors (9 holes, in r²SCAN). Between our thin slabs of one compound, the distance of the substrate's own lines from each other varies by up to about 0.4 eV (0.7 in SrTiO₃). No shift of a surface species from a free molecule was checked against measurements, and such a one also has the error of the face's vacuum level. The lines are for this coverage, and include the field of the species in the other cells. In three PBEsol tests outside metals, a quarter of the coverage moved a line by 0.14 to 0.37 eV, or 14 to 27% of the species' change to the vacuum level. A line also depends on its structure: bonds 0.02 Å shorter moved one molecule's Hf 4f by 0.22 eV.", "substrate": {"about": "Its own lines are of a hole on one atom near the clean slab's middle, which is only 6 Å under its outermost atoms, moved by their initial-state shifts to the mean of that element's atoms there.", "binding_energy_eV": {"Ga 2p3/2": {"r²SCAN": 1121.02, "HSE06": 1121.1, "PBEsol": 1120.82}, "N 1s": {"r²SCAN": 401.07, "HSE06": 401.18, "PBEsol": 401.23}}, "electronic_permittivity_in_the_slab's_middle_in_r²SCAN": 5.3, "change_of_the_vacuum_level_from_the_clean_face's_in_r²SCAN_eV": -0.07}, "lines": [{"line": "O 1s", "atom": "O1", "which_is": "O in C5H7O2 (which has no bond to the surface), bonded to C", "atoms_like_it_with_itself": 2, "bond_lengths_ang": {"C": [1.26]}, "hydrogen_bonds": ["accepted from N, 2.12 Å from the H", "accepted from N, 2.20 Å from the H", "accepted from N, 2.21 Å from the H"], "height_over_the_clean_face's_outermost_heavy_atom_ang": 0.6, "binding_energy_eV": {"r²SCAN": 534.92, "HSE06": 534.87, "PBEsol": 534.99}, "shifts": [{"from": "free Hacac's O bonded to C", "eV": {"r²SCAN": -2.29, "HSE06": -2.31, "PBEsol": -2.34}, "initial-state_part_in_r²SCAN_eV": -0.81, "final-state_part_in_r²SCAN_eV": -1.48}], "in_r²SCAN": {"bader_charge_without_and_with_the_hole_e": [-1.23, -0.74], "species'_gain_of_bader_electrons_with_the_hole": 0.11, "range_of_the_like_atoms'_initial-state_shifts_from_this_one_eV": [0.0, 0.07], "correction_for_the_hole's_images_already_included_eV": 4.07}}, {"line": "C 1s", "atom": "C2", "which_is": "C in C5H7O2 (which has no bond to the surface), bonded to O and 2 C", "atoms_like_it_with_itself": 2, "bond_lengths_ang": {"O": [1.27], "C": [1.4, 1.51]}, "height_over_the_clean_face's_outermost_heavy_atom_ang": 1.9, "binding_energy_eV": {"r²SCAN": 290.79, "HSE06": 291.0, "PBEsol": 290.74}, "shifts": [{"from": "free Hacac's C bonded to O and 2 C (the mean of 2 such atoms, at 292.87 eV in r²SCAN)", "eV": {"r²SCAN": -2.07, "HSE06": -2.05, "PBEsol": -2.11}, "initial-state_part_in_r²SCAN_eV": -0.75, "final-state_part_in_r²SCAN_eV": -1.32}], "in_r²SCAN": {"bader_charge_without_and_with_the_hole_e": [0.78, -0.37], "species'_gain_of_bader_electrons_with_the_hole": 0.12, "correction_for_the_hole's_images_already_included_eV": 4.18}}, {"line": "C 1s", "atom": "C3", "which_is": "C in C5H7O2 (which has no bond to the surface), bonded to H and 2 C", "atoms_like_it_with_itself": 1, "bond_lengths_ang": {"H": [1.08], "C": [1.4, 1.42]}, "height_over_the_clean_face's_outermost_heavy_atom_ang": 2.5, "binding_energy_eV": {"r²SCAN": 288.05, "HSE06": 288.08, "PBEsol": 288.13}, "shifts": [{"from": "free Hacac's C bonded to H and 2 C", "eV": {"r²SCAN": -2.09, "HSE06": -2.08, "PBEsol": -2.11}, "initial-state_part_in_r²SCAN_eV": -0.77, "final-state_part_in_r²SCAN_eV": -1.32}], "in_r²SCAN": {"bader_charge_without_and_with_the_hole_e": [-0.09, -1.26], "species'_gain_of_bader_electrons_with_the_hole": 0.11, "correction_for_the_hole's_images_already_included_eV": 4.22}}, {"line": "C 1s", "atom": "C4", "which_is": "C in C5H7O2 (which has no bond to the surface), bonded to 3 H and C", "atoms_like_it_with_itself": 2, "bond_lengths_ang": {"H": [1.09, 1.09, 1.09], "C": [1.51]}, "height_over_the_clean_face's_outermost_heavy_atom_ang": 2.7, "binding_energy_eV": {"r²SCAN": 289.33, "HSE06": 289.41, "PBEsol": 289.28}, "shifts": [{"from": "free Hacac's C bonded to 3 H and C (the mean of 2 such atoms, at 291.05 eV in r²SCAN, which lie from 290.88 to 291.21)", "eV": {"r²SCAN": -1.72, "HSE06": -1.68, "PBEsol": -1.76}, "initial-state_part_in_r²SCAN_eV": -0.54, "final-state_part_in_r²SCAN_eV": -1.18}], "in_r²SCAN": {"bader_charge_without_and_with_the_hole_e": [-0.07, -1.12], "species'_gain_of_bader_electrons_with_the_hole": 0.09, "correction_for_the_hole's_images_already_included_eV": 4.3}}, {"line": "N 1s", "atom": "N5", "which_is": "surface N bonded to 3 H and Ga", "atoms_like_it_with_itself": 1, "bond_lengths_ang": {"H": [1.02, 1.04, 1.05], "Ga": [1.97]}, "hydrogen_bonds": ["donated to N, 1.85 Å from the H", "donated to O, 1.80 Å from the H"], "height_over_the_clean_face's_outermost_heavy_atom_ang": 0.1, "binding_energy_eV": {"r²SCAN": 404.09, "HSE06": 404.2, "PBEsol": 403.97}, "shifts": [{"from": "the substrate's own line", "eV": {"r²SCAN": 3.02, "HSE06": 3.01, "PBEsol": 2.73}, "initial-state_part_in_r²SCAN_eV": 1.34, "final-state_part_in_r²SCAN_eV": 1.68}], "in_r²SCAN": {"bader_charge_without_and_with_the_hole_e": [-1.36, -1.35], "correction_for_the_hole's_images_already_included_eV": 3.83}}], "agreement_of_the_functionals": {"shifts_whose_sign_they_agree_on": 5, "shifts_whose_sign_they_disagree_on": 0, "their_mean_span": "0.10 eV, or 5% of the shifts' mean size"}, "clean_face's_top_atoms'_binding_energies_in_r²SCAN_eV": ["N bonded to 2 H and Ga, 0.0 Å deep: 401.96", "N bonded to H and 3 Ga, 1.8 Å deep: 401.97", "N bonded to 4 Ga, 2.7 Å deep: 401.12"], "structure": {"about": "In Å, with z along the outward normal. The atoms with lines are numbered, and the rest of the species and the slab's nearest atoms follow.", "cell_ang": [[10.845, 0.0, 0.0], [-4.937, 9.095, 0.0], [0.0, 0.0, 28.0]], "atoms": ["O1 0.00 0.00 0.00", "C2 2.51 1.06 1.22", "C3 1.51 0.28 1.82", "C4 3.74 1.40 2.03", "N5 0.12 2.92 -0.53", "C -0.69 -0.91 2.08", "C 0.31 -0.17 1.20", "O 2.47 1.51 0.04", "H -0.26 -1.29 3.00", "H -1.15 -1.72 1.51", "H -1.49 -0.21 2.34", "H 1.66 0.00 2.86", "H 3.89 2.48 2.02", "H 3.69 1.04 3.06", "H 4.61 0.96 1.53", "H 0.28 3.78 0.00", "H 0.86 2.25 -0.27", "H -0.82 2.52 -0.29", "Ga 0.04 3.31 -2.47", "H 2.89 3.46 -0.24", "H 1.46 0.66 -1.51", "H -1.26 -0.79 -1.51", "H -2.06 0.77 -0.16", "H 6.13 6.37 0.01", "H 6.20 0.07 -0.04", "H 4.19 2.21 -1.50", "H 2.74 -1.26 0.06", "H 4.92 -0.95 -0.24", "N -2.44 1.65 -0.52", "N 1.60 0.42 -2.50", "N 5.72 -0.53 -0.70", "H -1.05 5.39 -1.58", "H 5.14 5.12 -0.34", "N -1.20 -1.08 -2.49", "N 3.11 4.40 -0.55", "N -0.88 5.01 -2.51", "N 5.97 5.62 -0.66", "N -1.05 1.98 -3.32", "N 4.39 1.95 -2.47"]}, "run_times": ["the ground state of a slab in VASP, in PBEsol and then r²SCAN and then HSE06, with its answer to a field (159 atoms): 2,089 s on 16 vCPUs (Intel Xeon).", "a core hole of a slab in VASP, in PBEsol and then r²SCAN and then HSE06, 5 runs (159 atoms): 1,154 to 1,837 s each on 16 vCPUs (AMD EPYC, Intel Xeon)."]}